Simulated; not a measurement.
{"formula": "Cs3TmBi2Se6", "space_group": "C2/m", "property": "band gap", "method": {"name": "HSE06, without phonons or spin–orbit coupling, but for the values that name the coupling", "program": "Our DFT code (and our DFT code for the ground state's spin–orbit coupling)", "known_error": "In our tests on 56 compounds of Tl, Pb or Bi, HSE06 without spin–orbit coupling missed the measured gap by 0.5 eV on average, and was usually too wide."}, "notes": ["Real 4f levels can lie within the gap, and absorb light below it.", "In our tests on 16 gaps under 4 eV, HSE06 with the coupling was 0.2 eV narrower than measured on average, and it can be 1 eV narrower in an ionic crystal.", "Coordinates of k are in the reciprocal axes of the conventional cell.", "The remaining notes are on the crystal's structure and ground state.", "Tm is calculated as trivalent, with its 4f electrons held in the core, so their moment and levels are left out. Its PAW file is pslibrary's, regenerated with an added f projector that was set by agreement with VASP.", "Tm's empty 4f level may really lie below the conduction band, and narrow the gap."], "structure": {"cell": {"a": 7.389, "b": 12.793, "c": 8.658, "beta": 106.51}, "sites": [["Cs", "2a", 0, 0, 0], ["Cs", "4g", 0, 0.3293, 0], ["Tm", "2d", 0, 0.5, 0.5], ["Bi", "4h", 0, 0.1663, 0.5], ["Se", "4i", 0.2415, 0, 0.6912], ["Se", "8j", 0.2242, 0.3388, 0.6894]], "relaxed_in": "r²SCAN+rVV10", "starting_structure": "a calculated one from the Alexandria database"}, "values": {"band_gap_eV": 2.34, "gap_type": "indirect, but nearly direct", "valence_top_at": "zone-boundary point k = (0, 1, 0.5)", "conduction_bottom_at": "zone-boundary point k = (0, 0, 0.5)", "least_direct_gap_eV": 2.37, "least_direct_gap_at": "zone-boundary point k = (0, 0, 0.5)", "band_gap_with_spin_orbit_eV": 1.79, "least_direct_gap_with_spin_orbit_eV": 1.83}, "ground_state": {"method": "r²SCAN+rVV10", "program": "Our DFT code, and our DFT code for spin–orbit coupling", "energy_above_hull_meV_per_atom": 0, "band_gap_eV": 2.05, "band_gap_with_spin_orbit_eV": 1.5, "magnetic_order_without_4f_moments": "none"}, "notes_on_the_results": {"notes": ["The gap with spin–orbit coupling is HSE06's, less the 0.55 eV that the coupling takes from the gap in r²SCAN+rVV10 on this structure. That is only an estimate. The least direct gap with it is estimated in the same way. HSE06 itself wasn't run with the coupling, which the build that ran it can't add with 4f electrons in the core.", "The remaining notes are on the crystal's structure and ground state.", "The earlier builds can't add it with PAW files that hold 4f electrons in the core. The two runs' gaps are 1.50 eV with the coupling and 2.05 eV without it, and the gap that is given adds that change to the ground state's own."]}, "run_times": {"this_property": ["Our DFT code, HSE06 single point with band energies (12 atoms, 3×3×3 k-mesh, bands at 6 k-points): 2.5 min on 16 vCPUs (Intel Xeon)."]}}